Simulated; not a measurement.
{"formula": "LiMnV(PO4)3", "space_group": "P-1", "property": "Bader charges", "method": {"name": "r²SCAN+U (U = 1.7 eV on Mn and 1 eV on V), with Bader's analysis of the density", "program": "our DFT code", "known_error": "In our tests on over 100 crystals, our DFT code's and VASP's mean charges of an element differed by 0.01 e in the median, and by about 0.3 e at most, in perchlorates, where our DFT code's match a calculation with all the electrons."}, "notes": ["Sites are numbered by element in the order of the structure's list, and are given only where an element's atoms differ by 0.05 e or more.", "A Bader charge is not an oxidation state: in a salt it's usually smaller, and in an alloy it also counts how the atoms share the space.", "Our own script averages the atoms' charges, and gives any maximum of the density on a bond between two like atoms of a non-metal or metalloid to those atoms.", "The remaining notes are on the crystal's structure and ground state.", "In our tests on oxides, the gap in r²SCAN with a U missed measured ones by 0.5 eV on average, and was about as often too wide as too narrow.", "r²SCAN+U can choose the wrong magnetic order, or give one to a crystal that really has none."], "structure": {"cell": {"a": 8.328, "b": 8.445, "c": 8.493, "alpha": 89.49, "beta": 61.62, "gamma": 60.7}, "sites": [["Li", "2i", 0.0405, 0.1679, 0.4345], ["Mn", "2i", 0.2767, 0.8539, 0.0731], ["V", "2i", 0.2815, 0.3568, 0.5775], ["P", "2i", 0.2021, 0.5477, 0.258], ["P", "2i", 0.2236, 0.7363, 0.754], ["P", "2i", 0.4857, 0.9837, 0.2545], ["O", "2i", 0.0008, 0.5654, 0.2655], ["O", "2i", 0.0459, 0.8717, 0.7241], ["O", "2i", 0.1632, 0.7457, 0.2651], ["O", "2i", 0.1707, 0.5338, 0.452], ["O", "2i", 0.1673, 0.7876, 0.9518], ["O", "2i", 0.2644, 0.5338, 0.7133], ["O", "2i", 0.3074, 0.1731, 0.4127], ["O", "2i", 0.3483, 0.9278, 0.2313], ["O", "2i", 0.348, 0.0056, 0.9178], ["O", "2i", 0.3832, 0.1707, 0.677], ["O", "2i", 0.406, 0.3866, 0.0946], ["O", "2i", 0.4386, 0.7188, 0.6128]], "relaxed_in": "r²SCAN+U (U = 1.7 eV on Mn and 1 eV on V)", "starting_structure": "a calculated one from the Alexandria database"}, "values": {"mean_charges_e": {"Li": 0.91, "Mn": 2.01, "V": 2.49, "P": 3.9, "O": -1.43}, "charges_of_unlike_sites_e": {"O1": -1.28, "O2": -1.54, "O3": -1.46, "O4": -1.43, "O5": -1.44, "O6": -1.3, "O7": -1.45, "O8": -1.49, "O9": -1.47, "O10": -1.32, "O11": -1.52, "O12": -1.39}, "mean_basin_volumes_Å3": {"Li": 3.4, "Mn": 7.7, "V": 6.2, "P": 2.8, "O": 15.6}}, "ground_state": {"method": "r²SCAN+U", "program": "our DFT code", "energy_above_hull_meV_per_atom": 44, "magnetic_order": "antiferromagnetic"}, "notes_on_the_results": {"notes": ["The basins leave out 3% of the cell, where the density is under 0.001 electrons per bohr³."]}, "run_times": {"this_property": ["Our DFT code, r²SCAN+U single point with Bader charges (72 atoms, 60 k-points, spin-polarised): 12 min on 16 vCPUs (Intel Xeon)."]}}